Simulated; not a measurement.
{"formula": "Ni2MnSi", "space_group": "P4/mmm", "property": "electric field gradients and quadrupole couplings", "method": {"name": "r²SCAN", "program": "our DFT code", "known_error": "In our tests on 74 crystals, none a known magnet or with a U, 83 quadrupole couplings lay typically 10% from the measured ones, but small ones can be far off, and in four salts with nearly degenerate d orbitals Fe's Mössbauer splittings were mostly 1.6 to 3 times too large."}, "notes": ["The gradients are for atoms at rest. Vzz is the tensor's principal value of largest size. A coupling is the size of eQVzz/h, for the isotope's tabulated quadrupole moment Q (Stone, IAEA, INDC(NDS)-0833, 2021).", "The gradient at Ni is less sure than the known error says. In our repeats of gradients over 0.3 × 10²¹ V/m² that passed our other checks, our DFT code's and VASP's sizes differed by over a quarter at 17 of 48 sites of Ni and 12 of 44 of Ir, against 4% of all others.", "The remaining notes are on the crystal's structure and ground state.", "r²SCAN can give a metal moments that are too large, or that the real one lacks, and can choose the wrong order."], "caution": "Some of these results are doubtful; see the notes after them.", "values": {"sites": {"Ni": {"Vzz_1e21_V_per_m2": -5.36, "asymmetry": 0.21, "isotope": "61Ni", "quadrupole_coupling_size_MHz": 21.0, "highest_NQR_line_MHz": 10.6}, "Mn": {"Vzz_1e21_V_per_m2": -4.3, "asymmetry": 0.06, "Vzz_axis": "along c", "isotope": "55Mn", "quadrupole_coupling_size_MHz": 34.3, "highest_NQR_line_MHz": 10.3}, "Si": {"Vzz_1e21_V_per_m2": 1.33, "asymmetry": 0.51}}}, "structure": {"cell": {"a": 3.695, "c": 3.339}, "sites": [["Ni", "2e", 0, 0.5, 0.5], ["Mn", "1a", 0, 0, 0], ["Si", "1c", 0.5, 0.5, 0]], "relaxed_in": "r²SCAN", "starting_structure": "a calculated one from the Alexandria database"}, "ground_state": {"method": "r²SCAN", "program": "our DFT code", "energy_above_hull_meV_per_atom": 112, "magnetic_order": "antiferromagnetic", "kind_of_order_is_decided_in_this_method": false}, "notes_on_the_results": {"notes": ["By Löwdin's projections, Mn's d orbitals hold 5.69 electrons, and dxy + dx²−y² − (dxz + dyz)/2 − dz² is −0.07, with z along the axis of Vzz. These counts move charge from anions to cations, so they compare only between sites with like neighbours, and to about 0.03 electron. A positive imbalance makes Vzz more positive, but uneven p orbitals, which aren't counted, often outweigh it.", "At Ni and Si, a coarser mesh of k-points may change the gradient by up to a quarter, or by 0.04 × 10²¹ V/m² where it is small.", "The gradients are those of the magnetic state, whose order, uneven filling of the orbitals or slight distortion can give a site a gradient or an asymmetry that the structure's symmetry forbids. Where it makes a site's atoms differ, the largest is given. Vzz runs from −5.36 to −4.11 at Ni and from +1.25 to +1.33 at Si. An NQR line leaves out the hyperfine field of that order, which would split it.", "The remaining notes are on the crystal's structure and ground state.", "Another structure of this formula, one from the Materials Project in space group Fm-3m, lies 38 meV per atom below the crystal.", "The magnetic order is undecided, since the lowest states are too close to rank with confidence."]}, "run_times": {"this_property": ["Our DFT code, r²SCAN single point with electric field gradients, 2 runs (16 atoms, spin-polarised): 45 s (528 k-points) and 69 s (936 k-points) on 16 vCPUs (Intel Xeon).", "Our DFT code, r²SCAN single point (16 atoms, 1,280 k-points, spin-polarised): 1.8 min on 16 vCPUs (Intel Xeon).", "Together these used 60 vCPU-minutes."]}}